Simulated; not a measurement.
{"formula": "MgNiPdF6", "space_group": "P4_2nm", "property": "band gap and magnetic moments under pressure", "method": {"name": "r²SCAN+U (U = 2.4 eV on Ni), from cells of slightly less and more volume with the shape and atoms relaxed, at 0 K", "program": "dft", "known_error": "In our tests of r²SCAN on nine mostly stiff crystals without moments, the gap's dE/d ln V was on average 1.0 eV from the measured one and its dE/dP 7 meV per GPa, though a soft crystal's error per GPa can be many times that, and those tests say nothing of a magnet's slopes."}, "notes": ["The remaining notes are on the crystal's structure and ground state.", "r²SCAN+U can choose the wrong magnetic order, or give one to a crystal that really has none."], "caution": "Some of these results are doubtful; see the notes after them.", "values": {"gap_slope_with_pressure_meV_per_GPa": -3.7, "gap_slope_with_log_volume_eV": 0.4, "least_direct_gap_slope_with_log_volume_eV": 1.75, "log_moment_slope_with_log_volume": 0.04, "hydrostatic_bulk_modulus_GPa": 110}, "structure": {"cell": {"a": 4.777, "c": 9.474}, "sites": [["Mg", "2a", 0, 0, 0], ["Ni", "2a", 0, 0, 0.3347], ["Pd", "2a", 0, 0, 0.6672], ["F", "4c", 0.1824, 0.1824, 0.1665], ["F", "4c", 0.2031, 0.2031, 0.8461], ["F", "4c", 0.2052, 0.2052, 0.4895]], "relaxed_in": "r²SCAN+U (U = 2.4 eV on Ni)", "starting_structure": "a calculated one from the Alexandria database"}, "ground_state": {"method": "r²SCAN+U", "program": "dft", "energy_above_hull_meV_per_atom": 20, "band_gap_eV": 2.19, "magnetic_order": "antiferromagnetic"}, "notes_on_the_results": {"notes": ["With 2% less and more volume (steps of 0.02 in ln V), and the shape and atoms relaxed, in the same magnetic order, the pressure changes by +2.30 and −2.09 GPa, which is a bulk modulus of 110 GPa. Each 1% of volume changes a by 0.38% and c by 0.24%.", "The r²SCAN+U gap changes by −9 meV when squeezed and by +8 meV when stretched, so dE/d ln V is 0.40 eV and dE/dP is −3.7 meV per GPa.", "The least direct gap changes by −35 meV when squeezed and by +35 meV when stretched, so its dE/d ln V is 1.75 eV and its dE/dP is −15.9 meV per GPa.", "The integral of the spin density's size, which is 0.44 μB per atom, changes by −0.07% when squeezed and by +0.07% when stretched, so d ln m/d ln V is 0.04.", "A slope of under 1 eV in the volume is within the method's error, so even its sign is unsure.", "The remaining notes are on the crystal's structure and ground state.", "The crystal has moments on Pd, which has no U, and in our tests on such compounds the gap in r²SCAN+U was typically a third of HSE06's."]}, "run_times": {"this_property": ["r²SCAN+U relaxation in a fixed cell, 5 runs (18 atoms, 192 k-points, spin-polarised): from 24 s to 84 s (both of those: 3 steps) on 16 vCPUs, summing to 4.2 min.", "r²SCAN+U single point with band energies, 3 runs (18 atoms, 192 k-points, bands at 42 k-points, spin-polarised): 17 to 45 s each on 16 vCPUs (AMD EPYC), summing to 90 s.", "Together these used 91 vCPU-minutes."]}}